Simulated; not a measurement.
{"subject": "Segregation of W to the coincidence interface of Ru(0001) with Ti-terminated TiN(111)", "series": ["Guests at the coincidence interface of Ru(0001) with Ti-terminated TiN(111), in which the guest changes", "W at the interfaces of Ru (hcp), in which the other material or the faces that meet changes"], "method": "Plane-wave PAW r²SCAN, at a cutoff of 510 eV, with no spin–orbit coupling, zero-point energy or entropy. The periodic cell has 187 sites and one guest for every 1.01 nm² of the interface, 10.8 Å from its images. Its size is fixed, and its second interface, whose atoms are held, is 12.9 Å away across the Ru. The learned potential PET-MAD proposed forms at the interface from 27 starts. r²SCAN relaxed 7 of those forms, mostly the likeliest to be lowest. The perfect crystal, in a cell of 96 sites, was searched likewise. The starts had the guest both on sites and in holes, and an atom that it replaces goes to the perfect crystal. A guest beside a vacancy wasn't tried, and a large one may lie lower there. Nor was it tried on the sites of the TiN or inside that, where it may lie lower. Relaxations ran to 0.015 eV/Å, looser than the program's default, on 4 k-points with a Gaussian smearing of 0.25 eV. Each energy is a single point on 25 k-points, at a smearing of 0.15 eV, with a search for lower electronic states, extrapolated to no smearing. In those the program solves a few k-points and interpolates to the rest, which isn't its default, and the search's trials take a coarser mesh. The other cells' meshes are about as dense. The other methods are such single points on r²SCAN's lowest structures, scaled to their own volume of Ru: PBEsol (480 eV, lengths × 0.9954) and RPBE (480 eV, lengths × 1.0116). Neighbours are an element's atoms up to 1.25 times as far as its nearest. A segregation energy is a form's energy less that of the guest's lowest form in the perfect crystal, so a negative one means that the interface binds it. Whether the guest would dissolve or precipitate isn't tested.", "known_errors": "In our tests on 6 cases at interfaces, twice the area moved the lowest segregation energy by 0.04 eV on average (8% of the mean size, and at most 0.11 eV), and the change in the work of separation by 0.07 eV on average (8% of the mean size, and at most 0.18 eV). Harder searches on other potentials found a form over 0.05 eV lower, in the bulk or at the interface, in none of 20 random cases, and on the faces in 4 of 20. None of those tests had a compound wire or SiO2. ", "lab_check": "Too few measurements could be compared to pass or fail our segregation energies at interfaces. Against the only one, a loosely measured enthalpy at Al's interface with Al₂O₃, r²SCAN bound the guest too weakly, by 57% of the measured size.", "clean_interface": {"method": "r²SCAN", "surface_cells_of_wire_and_partner": [16, 13], "angle_between_their_shortest_lattice_vectors_deg": 13.9, "wire_strain_percent": 0, "partner_principal_strains_percent": [0.3, 0.3], "wire_thickness_A": 12.9, "partner_thickness_A": 9.5, "wire_atoms_in_a_full_layer": 16, "wire_atoms_added_at_the_interface": 0, "wires_outer_layers": [{"atoms": 16, "spacing_from_the_partners_first_layer_A": 2.24}], "pairs_across_the_interface": {"Ru-N": {"shortest_A": 3.45}, "Ru-Ti": {"shortest_A": 2.41, "within_3.67_A": {"pairs_per_nm2": 53.3, "mean_A": 2.99}}}, "work_of_separation_J_m2": 5.19, "work_of_parting_one_layer_within_the_wire_J_m2": 4.95, "found_by": "learned potentials' searches over translations and the number of the wire's atoms, with the lowest forms relaxed in r²SCAN. The orientation and termination were chosen, and the interface was kept sharp."}, "in_the_perfect_crystal": [{"form": "in place of Ru", "r²SCAN": {"site_without_the_guest": {"neighbours": "12 Ru at a mean 2.67 Å", "Voronoi_volume_A3": 13.5}, "guest_to_neighbours_A": {"Ru": [2.65, 2.65, 2.65, 2.65, 2.65, 2.65, 2.72, 2.72, 2.72, 2.72, 2.72, 2.72]}, "guest_Voronoi_volume_A3": 13.7, "largest_move_of_the_host_A": 0.02, "guest_Bader_charge_e": 0.91, "guest_Hirshfeld_moment_muB": 0.0}, "PBEsol": {"guest_Hirshfeld_moment_muB": 0.0}, "RPBE": {"guest_Hirshfeld_moment_muB": 0.0}}], "at_the_interface": [{"form": "in place of Ru, 3.2 Å from the plane", "such_places_per_nm2": 0.99, "r²SCAN": {"site_without_the_guest": {"neighbours": "12 Ru at a mean 2.67 Å", "Voronoi_volume_A3": 13.5}, "guest_to_neighbours_A": {"Ru": [2.64, 2.64, 2.64, 2.69, 2.69, 2.69, 2.71, 2.71, 2.71, 2.71, 2.71, 2.71]}, "guest_Voronoi_volume_A3": 13.7, "largest_move_of_the_host_A": 0.04, "guest_Bader_charge_e": 0.92, "guest_Hirshfeld_moment_muB": 0.0, "segregation_energy_eV": -0.11}, "PBEsol": {"guest_Hirshfeld_moment_muB": 0.0}, "RPBE": {"guest_Hirshfeld_moment_muB": 0.0}}, {"form": "in place of Ru, 3.2 Å from the plane", "such_places_per_nm2": 2.96, "r²SCAN": {"site_without_the_guest": {"neighbours": "12 Ru at a mean 2.67 Å", "Voronoi_volume_A3": 13.5}, "guest_to_neighbours_A": {"Ru": [2.61, 2.65, 2.66, 2.68, 2.68, 2.7, 2.7, 2.7, 2.71, 2.71, 2.73, 2.73]}, "guest_Voronoi_volume_A3": 13.7, "largest_move_of_the_host_A": 0.05, "guest_Bader_charge_e": 0.92, "guest_Hirshfeld_moment_muB": 0.0, "segregation_energy_eV": -0.09}}, {"form": "in place of Ru, 3.2 Å from the plane", "such_places_per_nm2": 2.96, "r²SCAN": {"site_without_the_guest": {"neighbours": "12 Ru at a mean 2.67 Å", "Voronoi_volume_A3": 13.5}, "guest_to_neighbours_A": {"Ru": [2.64, 2.64, 2.65, 2.67, 2.67, 2.7, 2.71, 2.71, 2.71, 2.71, 2.71, 2.72]}, "guest_Voronoi_volume_A3": 13.7, "largest_move_of_the_host_A": 0.05, "guest_Bader_charge_e": 0.92, "guest_Hirshfeld_moment_muB": 0.0, "segregation_energy_eV": -0.07}}, {"form": "in place of Ru, 3.2 Å from the plane", "such_places_per_nm2": 2.96, "r²SCAN": {"site_without_the_guest": {"neighbours": "12 Ru at a mean 2.67 Å", "Voronoi_volume_A3": 13.5}, "guest_to_neighbours_A": {"Ru": [2.63, 2.64, 2.66, 2.67, 2.68, 2.68, 2.7, 2.7, 2.72, 2.73, 2.73, 2.73]}, "guest_Voronoi_volume_A3": 13.7, "largest_move_of_the_host_A": 0.06, "guest_Bader_charge_e": 0.92, "guest_Hirshfeld_moment_muB": 0.0, "segregation_energy_eV": -0.03}}, {"form": "in place of Ru, 3.3 Å from the plane", "such_places_per_nm2": 2.96, "r²SCAN": {"site_without_the_guest": {"neighbours": "12 Ru at a mean 2.67 Å", "Voronoi_volume_A3": 13.4}, "guest_to_neighbours_A": {"Ru": [2.59, 2.64, 2.65, 2.65, 2.66, 2.67, 2.7, 2.7, 2.72, 2.72, 2.72, 2.75]}, "guest_Voronoi_volume_A3": 13.6, "largest_move_of_the_host_A": 0.05, "guest_Bader_charge_e": 0.92, "guest_Hirshfeld_moment_muB": 0.0, "segregation_energy_eV": 0.04}}, {"form": "in place of Ru, 3.3 Å from the plane (the tightest site)", "such_places_per_nm2": 2.96, "r²SCAN": {"site_without_the_guest": {"neighbours": "12 Ru at a mean 2.66 Å", "Voronoi_volume_A3": 13.3}, "guest_to_neighbours_A": {"Ru": [2.57, 2.63, 2.63, 2.65, 2.65, 2.67, 2.7, 2.7, 2.72, 2.73, 2.73, 2.73]}, "guest_Voronoi_volume_A3": 13.5, "largest_move_of_the_host_A": 0.07, "guest_Bader_charge_e": 0.92, "guest_Hirshfeld_moment_muB": 0.0, "segregation_energy_eV": 0.06}}, {"form": "in place of Ru, 1.1 Å from the plane (the roomiest site)", "such_places_per_nm2": 2.96, "r²SCAN": {"site_without_the_guest": {"neighbours": "2 Ti at a mean 2.71 Å, 9 Ru at a mean 2.69 Å and 3 N at a mean 3.95 Å", "Voronoi_volume_A3": 14.3}, "guest_to_neighbours_A": {"Ru": [2.57, 2.62, 2.63, 2.65, 2.69, 2.69, 2.74, 2.78, 2.79], "Ti": [2.7, 2.91, 3.31]}, "guest_Voronoi_volume_A3": 14.5, "largest_move_of_the_host_A": 0.05, "guest_Bader_charge_e": 0.34, "guest_Hirshfeld_moment_muB": 0.0, "segregation_energy_eV": 0.31}}], "lowest_form": {"segregation_energy_eV": {"r²SCAN": -0.11, "PBEsol": -0.11, "RPBE": -0.09}, "agreement": "The methods agree on the sign. In r²SCAN, PBEsol and RPBE the interface binds the guest. They span 0.02 eV, or 18% of the largest."}, "cohesion": {"method": "The cell is parted between its two materials by 13 Å of vacuum, with a dipole correction, and relaxed. The change in the work of separation is the guest's energy on the faces less that in its lowest form at the interface (Rice and Wang's measure), so a positive one strengthens it and a negative one embrittles it. This is ideal brittle parting, with no plasticity, and it matters only as far as the guest gathers there. r²SCAN relaxed 4 of the potential's forms on the faces. The two materials stay joined at the cell's second interface.", "lab_check": "This sort missed its lab check, of the sign of a guest's effect on adhesion. With the guest in the lowest form that counted on either face, r²SCAN (in some cases r²SCAN+rVV10) had the right sign in 12 of 13 cases where it lowers a measured adhesion, and in 6 of 11 where it raises one (3 of 11 before we found values on oxides' faces unsound, and stopped counting them). With the guest kept on the wire's face those were 9 of 13 and 9 of 11. Most of the measurements are loose, and a bare face can be far more reactive than a real one.", "doubts": ["Some of these results are doubtful; see the notes after them."], "with_the_guest_on_the_face_of_the_wire": {"form": "in place of Ru, 2.0 Å beneath the outermost plane of the face of Ru", "r²SCAN": {"site_without_the_guest": {"neighbours": "12 Ru at a mean 2.65 Å", "Voronoi_volume_A3": 13.2}, "guest_to_neighbours_A": {"Ru": [2.57, 2.57, 2.57, 2.69, 2.69, 2.69, 2.71, 2.71, 2.71, 2.71, 2.72, 2.72]}, "guest_Voronoi_volume_A3": 13.4, "largest_move_of_the_host_A": 0.02, "guest_Bader_charge_e": 1.0, "guest_Hirshfeld_moment_muB": 0.0, "change_in_work_function_eV": -0.06, "segregation_energy_eV": -0.43}, "PBEsol": {"guest_Hirshfeld_moment_muB": 0.0}, "RPBE": {"guest_Hirshfeld_moment_muB": 0.0}, "change_in_work_of_separation_eV_per_guest": {"r²SCAN": -0.32, "PBEsol": -0.28, "RPBE": -0.3}, "at_this_coverage": {"r²SCAN": {"J_m2": -0.05, "percent_of_the_clean_work": -1.0}}, "agreement": "The methods agree on the sign. In r²SCAN, PBEsol and RPBE it lowers the work of separation of the interface. They span 0.04 eV, or 12% of the largest."}, "with_the_guest_on_the_face_of_the_other_material": {"form": "added, 1.9 Å beyond the outermost plane of the face of TiN", "r²SCAN": {"guest_to_neighbours_A": {"Ti": [2.47, 2.48, 2.58]}, "largest_move_of_the_host_A": 0.08, "guest_Bader_charge_e": -1.01, "guest_Hirshfeld_moment_muB": 1.15, "change_in_work_function_eV": -0.35, "segregation_energy_eV": 3.07}, "PBEsol": {"guest_Hirshfeld_moment_muB": 0.55}, "RPBE": {"guest_Hirshfeld_moment_muB": 0.68}, "change_in_work_of_separation_eV_per_guest": {"r²SCAN": 3.19, "PBEsol": 3.31, "RPBE": 2.97}, "at_this_coverage": {"r²SCAN": {"J_m2": 0.5, "percent_of_the_clean_work": 9.7}}, "agreement": "The methods agree on the sign. In r²SCAN, PBEsol and RPBE it raises the work of this parting, which isn't the easiest. They span 0.34 eV, or 10% of the largest."}, "notes_on_the_results": {"doubts": ["In r²SCAN, PBEsol and RPBE, on the faces, the cell without the guest is magnetic, and the guest can change its moments.", "The clean Ru parts more easily within itself, so this isn't where the joint would break, and its own atoms may also gain by staying on the other face."]}}, "structure": {"about": "The lowest form at the interface, relaxed in r²SCAN, in Å, from the guest outwards. The interface is normal to z.", "cell": [[10.817, 0.0, 0.0], [-5.409, 9.368, 0.0], [5.409, -3.123, 22.366]], "atoms": "W 0.00 0.00 0.00; Ru 0.03 -1.58 2.11; Ru -1.39 0.76 2.11; Ru 1.35 0.82 2.11; Ru 0.00 -1.56 -2.19; Ru -1.36 0.78 -2.19; Ru 1.35 0.79 -2.19; Ru 2.71 0.02 -0.07; Ru -1.37 2.33 -0.07; Ru -1.34 -2.35 -0.07; Ru 1.38 -2.33 -0.07; Ru 1.32 2.36 -0.07; Ru -2.71 -0.03 -0.07; Ru 2.78 -1.48 2.07; Ru -0.11 3.15 2.07; Ru -2.68 -1.67 2.07; Ru 2.69 -1.54 -2.19; Ru -2.68 -1.56 -2.19; Ru -0.01 3.10 -2.19; Ti 0.01 0.00 4.28; Ru 0.00 0.00 -4.35; Ru 1.37 -3.89 2.08; Ru 2.68 3.14 2.08; Ru -4.06 0.75 2.07; Ru 1.34 -3.89 -2.19; Ru 2.70 3.11 -2.19; Ru -4.04 0.78 -2.19; Ru 4.06 -2.31 -0.12; Ru -0.03 4.67 -0.12; Ru -1.35 -3.91 -2.19; Ru -2.71 3.12 -2.19; Ru 4.06 0.79 -2.19; Ru -4.03 -2.36 -0.13; Ru -4.06 2.33 -0.06; Ru 4.12 0.81 2.07; Ru -1.36 -3.98 2.07; Ru -2.77 3.17 2.07; Ru -2.70 0.00 -4.37; Ru 1.35 2.34 -4.37; Ru -1.36 2.34 -4.37; Ru 1.35 -2.34 -4.37; Ru -1.35 -2.35 -4.37; Ru 2.71 0.01 -4.37; Ti -2.05 2.12 4.28; Ti -0.80 -2.85 4.28; Ti 2.88 0.72 4.29; Ti -2.91 -0.68 4.30; Ti 0.88 2.86 4.30; Ti 2.05 -2.19 4.30; Ru -5.40 0.00 -0.09; Ru -2.71 4.69 -0.09; N -0.38 1.68 5.46; N -1.25 -1.18 5.46; N 1.66 -0.51 5.46; Ru 4.03 -3.84 1.96; Ru 5.47 -1.57 1.96; Ru 4.04 -3.90 -2.21; Ru 5.42 -1.55 -2.21; Ru -0.01 4.67 -4.33; Ru -4.04 -2.35 -4.33; Ru 4.06 -2.33 -4.33; Ru -4.06 2.35 -4.36; N -3.33 0.99 5.49; N 2.53 2.39 5.49; N 0.82 -3.39 5.49; Ru -5.41 3.12 2.05; Ru -5.41 3.12 -2.18; Ru -1.35 0.79 -6.48; Ru 1.36 0.77 -6.48; Ru -0.01 -1.57 -6.48; Ti 4.90 -1.41 4.30; Ti -5.00 1.46 4.32; Ti 3.78 3.60 4.33; Ti 1.25 -5.08 4.33; Ti -1.66 0.50 6.67; Ti 1.27 1.19 6.67; Ti 0.41 -1.69 6.67; Ru -5.39 0.02 -4.35; Ru -2.72 4.69 -4.35; N 3.74 -2.69 5.43; N -2.49 3.82 5.47; N -2.05 -4.08 5.47; N 4.57 0.25 5.47; Ru -5.40 4.69 -0.06; Ru -6.77 2.35 -0.06; Ru -2.69 -1.57 -6.46; Ru -0.01 3.12 -6.46; Ru 2.71 -1.55 -6.46; Ti 4.19 -4.43 4.30; Ti -2.50 -2.40 6.67; Ti -0.81 3.36 6.67; Ti 3.33 -0.97 6.67; Ru -4.03 0.80 -6.48; Ru -2.71 3.15 -6.47; N 0.01 0.00 7.91; Ru 6.71 -3.95 1.96; Ti 2.50 -3.85 6.66; Ti -3.73 2.65 6.68; Ti -0.42 -4.57 6.68; Ti 4.18 1.91 6.68; Ru 6.76 -3.92 -2.21; N -5.40 3.12 5.51; Ru -6.75 2.34 -4.36; Ru -5.41 4.68 -4.36; N -2.91 -0.71 7.91; N 0.85 2.88 7.91; N 2.08 -2.17 7.91; N -2.06 2.17 7.92; N -0.84 -2.88 7.92; N 2.92 0.71 7.92; Ru -5.38 -1.55 -6.42; Ru -1.37 5.48 -6.42; Ru 0.01 0.00 -8.60; N 6.64 -1.89 5.43; Ru -2.64 -0.04 -8.61; Ru 1.29 2.31 -8.61; Ru 1.36 -2.27 -8.61; Ru -5.41 3.12 -6.50; Ru -1.35 2.37 -8.62; Ru -1.37 -2.36 -8.62; Ru 2.74 -0.01 -8.62; Ti 7.16 -3.54 4.30; Ti 5.42 -3.13 6.63; Ti 6.25 -0.24 6.66; Ti -0.39 1.69 9.15; Ti -1.26 -1.20 9.15; Ti 1.67 -0.50 9.15; N 5.88 -4.80 5.43; Ru -8.12 4.67 -0.09; Ru -6.73 0.77 -6.48; Ru -4.08 5.47 -6.48; N 5.00 -1.45 7.89; N 1.25 -5.05 7.93; Ru -4.03 -2.41 -8.51; Ru -0.06 4.70 -8.51; Ru 4.11 -2.29 -8.51; Ti -3.31 0.97 9.16; Ti 2.51 2.39 9.16; Ti 0.83 -3.36 9.16; Ru -4.03 2.38 -8.63; N 4.17 -4.33 7.89; N 5.84 1.44 7.93; Ru -5.29 -0.03 -8.61; Ru -2.73 4.79 -8.61; Ti 3.75 -2.66 9.15; Ti 4.59 0.23 9.16; Ru -8.10 4.66 -4.35; N -1.65 0.50 10.36; N 1.27 1.18 10.36; N 0.39 -1.69 10.36; Ru -8.10 3.09 -6.48; Ru -6.78 5.44 -6.48; N 3.34 -0.99 10.34; Ti -0.39 1.65 -10.87; Ti -1.23 -1.17 -10.87; Ti 1.64 -0.49 -10.87; Ti 2.92 -5.52 9.16; Ti -5.40 3.12 9.19; Ru -6.73 2.30 -8.63; N 7.08 -3.60 7.89; Ru -5.45 4.68 -8.63; N 2.50 -3.82 10.35; Ti 7.50 -5.29 6.66; N -3.72 2.68 10.39; N -0.46 -4.57 10.39; N 4.20 1.88 10.39; Ti -3.35 1.00 -10.82; Ti 6.66 -1.91 9.15; Ti -2.48 3.79 -10.83; Ti -4.18 -1.82 -10.84; Ti 0.52 4.53 -10.84; Ti 3.67 -2.72 -10.84; Ti 5.84 -4.80 9.15; N 5.41 -3.12 10.32; N 6.27 -0.25 10.35; Ti -5.40 3.12 -10.84; Ti -6.28 0.26 -10.83; Ru -9.46 5.44 -6.42; Ru -8.19 4.60 -8.61; N 4.60 -5.98 10.34; Ti -4.59 5.96 -10.82; Ti 8.74 -4.09 9.16; N 9.16 -5.77 7.93; N 8.30 -2.40 10.34; N 7.48 -5.30 10.35; Ti -8.27 2.40 -10.82; Ti -7.44 5.31 -10.83"}, "run_times": ["relaxations with the learned potential PET-MAD, which propose the guest's sites, 3 runs (96 to 187 atoms): 101 to 223 s each on 16 vCPUs (AMD EPYC, Intel Xeon).", "r²SCAN relaxation, 5 runs (96 to 187 atoms): 80 to 1,221 s each on 8 vCPUs (AMD EPYC).", "r²SCAN single point, with a search for lower electronic states, in the DFT code, 2 runs (96 atoms): 664 to 970 s each on 8 vCPUs (AMD EPYC).", "PBEsol stresses of the perfect crystal, for its lattice, in the DFT code (2 atoms): 13 s on 16 vCPUs (AMD EPYC).", "PBEsol single point, with a search for lower electronic states, in the DFT code, 2 runs (96 atoms): 578 to 595 s each on 8 vCPUs (AMD EPYC).", "RPBE stresses of the perfect crystal, for its lattice, in the DFT code (2 atoms): 13 s on 16 vCPUs (AMD EPYC).", "RPBE single point, with a search for lower electronic states, in the DFT code, 2 runs (96 atoms): 588 to 610 s each on 8 vCPUs (AMD EPYC).", "r²SCAN relaxation, 7 runs (187 atoms): 302 to 541 s each on 16 vCPUs (AMD EPYC).", "r²SCAN relaxation, 5 runs (187 atoms): 16 to 51 s each on one H200.", "r²SCAN single point, with a search for lower electronic states, in the DFT code, 10 runs (187 atoms): 74 to 127 s each on one H200.", "PBEsol single point, with a search for lower electronic states, in the DFT code (187 atoms): 1,646 s on 16 vCPUs (AMD EPYC).", "PBEsol single point, with a search for lower electronic states, in the DFT code, 2 runs (187 atoms): 44 to 73 s each on one H200.", "RPBE single point, with a search for lower electronic states, in the DFT code, in which at least one calculation stopped for want of memory (187 atoms): 1,262 s on 16 vCPUs (AMD EPYC).", "RPBE single point, with a search for lower electronic states, in the DFT code, 2 runs (187 atoms): 42 to 85 s each on one H200.", "RPBE single point, with a search for lower electronic states, in the DFT code, 3 runs (187 to 188 atoms): 42 to 146 s each on one H100.", "r²SCAN relaxation, in which at least one calculation stopped for want of memory, 4 runs: 465 to 2,759 s each on 16 vCPUs (AMD EPYC, Intel Xeon).", "r²SCAN relaxation, 2 runs (188 atoms): 1,605 to 2,945 s each on 32 vCPUs (AMD EPYC 9755, Intel Xeon).", "r²SCAN single point, with a search for lower electronic states, in the DFT code (188 atoms): 3,266 s on 32 vCPUs (Intel Xeon).", "PBEsol single point, with a search for lower electronic states, in the DFT code, 2 runs (187 to 188 atoms): 51 to 117 s each on one H100."]}